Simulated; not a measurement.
{"formula": "TlSbS2", "space_group": "P-1", "property": "dielectric response", "method": {"name": "r²SCAN perturbation theory for the field, and r²SCAN+rVV10 finite displacements for the vibrations, at 0 K", "program": "dft", "known_error": "In our tests against measurements, in r²SCAN, electronic permittivities of main-group and closed-shell compounds were typically 4% too high (65 crystals), and static ones over 40 were from 6 to 130% too high, the largest worst (8, mostly measured at room temperature)."}, "notes": ["In our tests on crystals that have gaps under 1.5 eV and no Pb or Bi, the electronic permittivity was up to 40% off.", "The indices and the reflectance, at normal incidence, hold well below the gap and above the vibrations, and the polarisability is by Clausius and Mossotti's relation. A single permittivity is a mean over directions, and the single index and the reflectance follow from the mean electronic permittivity. The principal indices are listed lowest first, and the birefringence is their spread.", "Tensors have x along a and y in the plane of a and b, and a Born tensor is that of the atom at its site's listed position, with a row for each direction of the field. An element's sites are numbered in the structure's order.", "The listed frequencies are harmonic, at Γ and transverse, with each degenerate set given once. Stability away from Γ wasn't calculated.", "The values leave out spin–orbit coupling.", "The remaining notes are on the crystal's structure and ground state.", "The gap in r²SCAN+rVV10 is typically 20 to 30% too narrow, by our tests."], "structure": {"cell": {"a": 6.148, "b": 6.319, "c": 11.78, "alpha": 101.37, "beta": 97.6, "gamma": 104.03}, "sites": [["Tl", "2i", 0.0606, 0.3087, 0.1613], ["Tl", "2i", 0.3987, 0.7169, 0.5841], ["Sb", "2i", 0.095, 0.2168, 0.6556], ["Sb", "2i", 0.468, 0.7854, 0.0939], ["S", "2i", 0.0877, 0.1824, 0.4058], ["S", "2i", 0.1271, 0.2134, 0.8803], ["S", "2i", 0.4863, 0.8125, 0.8613], ["S", "2i", 0.499, 0.7795, 0.3251]], "relaxed_in": "r²SCAN+rVV10", "starting_structure": "a measured one from the Crystallography Open Database"}, "values": {"static_permittivity": 46.3, "electronic_permittivity": 9.17, "ionic_permittivity": 37.1, "refractive_index": 3.03, "principal_refractive_indices": [2.788, 2.899, 3.369], "birefringence": 0.581, "reflectance_below_the_gap": 0.254, "electronic_polarisability_Å3_per_formula_unit": 18.7, "static_permittivity_tensor": [[18.6, 0.4, -2.5], [0.4, 20.1, -22.5], [-2.5, -22.5, 100]], "electronic_permittivity_tensor": [[8.37, 0.12, 0.1], [0.12, 8.02, -0.84], [0.1, -0.84, 11.1]], "born_charges_e": [{"site": "Tl1", "mean": 2.25, "tensor": [[2.54, 0.25, -0.14], [0.03, 2.19, -0.21], [-0.32, -0.38, 2.01]]}, {"site": "Tl2", "mean": 2.23, "tensor": [[2.43, -0.14, -0.37], [0.1, 1.92, 0.05], [-0.33, 0.19, 2.36]]}, {"site": "Sb1", "mean": 3.32, "tensor": [[2.41, 0.67, 0.67], [0.21, 2.14, -0.61], [0.84, 0.08, 5.4]]}, {"site": "Sb2", "mean": 3.52, "tensor": [[2.41, -0.76, 0.39], [-0.53, 2.81, -0.93], [0.65, -1.69, 5.33]]}, {"site": "S1", "mean": -2.78, "tensor": [[-2.3, -0.92, -0.19], [-0.34, -2.29, 0.48], [0.1, -0.32, -3.75]]}, {"site": "S2", "mean": -2.72, "tensor": [[-2.58, -0.05, -0.34], [0.44, -1.87, 0.41], [-0.69, 0.55, -3.7]]}, {"site": "S3", "mean": -2.84, "tensor": [[-2.14, 0.78, 0.21], [0.21, -2.64, 0.3], [0.33, 1.11, -3.74]]}, {"site": "S4", "mean": -2.98, "tensor": [[-2.77, 0.18, -0.21], [-0.12, -2.25, 0.5], [-0.59, 0.45, -3.91]]}], "infrared_active_frequencies_cm-1": [29, 32, 38, 46, 54, 65, 66, 69, 107, 114, 119, 133, 156, 167, 190, 222, 231, 281, 290, 330, 336], "permittivity_that_each_adds": [7.73, 3.23, 0.01, 0.72, 5.96, 2.52, 1.15, 1.08, 9.38, 0.58, 1.21, 1.54, 0.13, 0.58, 0.2, 0.07, 0.11, 0.57, 0.1, 0.19, 0.06], "other_optical_frequencies_cm-1": [31, 32, 35, 39, 42, 44, 51, 58, 67, 92, 105, 111, 111, 129, 150, 165, 179, 203, 225, 242, 288, 292, 328, 331], "highest_polar_longitudinal_frequency_cm-1": 350}, "measured": ["Measured: electronic permittivity 10.732 (300 K, refractive index dispersion).", "Measured: static permittivity 11.891 (300 K)."], "ground_state": {"method": "r²SCAN+rVV10", "program": "dft", "energy_above_hull_meV_per_atom": 0, "magnetic_order": "none"}, "notes_on_the_results": {"notes": ["Of the 37.1 that the ions add to the mean permittivity, 9.38 comes from the vibration at 107 cm⁻¹ (kinetic energy 67% S and 31% Sb), 7.73 from that at 29 cm⁻¹ (57% Tl, 32% Sb and 12% S) and 5.96 from that at 54 cm⁻¹ (46% Tl, 30% Sb and 24% S). The polar vibrations' mean frequency, weighted by what each adds and taken over inverse squares, is 47 cm⁻¹.", "The lowest optical vibration's kinetic energy is 57% Tl, 32% Sb and 12% S, and the highest one's 81% S and 18% Sb.", "The structure's symmetry forbids piezoelectricity."]}, "run_times": {"this_property": ["r²SCAN+rVV10 finite-difference Γ-point phonons with their ground state (16 atoms, 40 k-points): 3.5 min on 16 vCPUs (AMD EPYC).", "r²SCAN DFPT permittivity and Born charges with their ground state (16 atoms, 40 k-points, further k-points of its own for the field's response): 91 s on 16 vCPUs (AMD EPYC).", "Together these used 81 vCPU-minutes."]}}